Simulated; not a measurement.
{"formula": "Mn5Pd6Cu", "space_group": "Immm", "property": "relaxed structure and formation energy", "method": {"name": "r²SCAN", "program": "dft", "known_error": "On magnetic metals in our tests, it missed measured formation enthalpies by 0.08 eV per atom and volumes by 2% on average. Its competing phases and elements may have used any of our builds. Put on one zero, their energies agreed within 0.13 meV per atom in nine of ten, but about one magnetic run in fifty ended in another state."}, "notes": ["A learned potential took the relaxation's first steps, and DFT finished it. No distortion of lower symmetry was looked for, except any that an order of spins or orbitals brings, so the crystal may be unstable against one.", "The hull is built from a list of measured and predicted phases of these elements, in the same method. Most of those were relaxed by a learned potential and then loosely by DFT, which in a few left the potential's cell as it was.", "In our tests the cohesive energies of 22 transition metals missed by 0.4 eV per atom on average, and a compound carries its elements' errors in proportion.", "The states at the Fermi level are averaged over about 0.1 eV.", "A label such as Mn1 counts that element's sites, in the structure's order.", "The formation energy is relative to antiferromagnetic δ-Mn (lower in r²SCAN than its usual form), fcc Pd (ferromagnetic in r²SCAN, unlike the real metal; the moments lower that metal by about 10 meV per Pd atom) and fcc Cu.", "Our list of phases has no other structure of this formula, so none was compared.", "r²SCAN can give a metal moments that are too large, or that the real one lacks, and can choose the wrong order.", "r²SCAN's large moments on Mn made several metals' volumes over 5% too large in our tests."], "values": {"formation_energy_eV_per_atom": -0.496, "energy_above_hull_meV_per_atom": 0, "cohesive_energy_eV_per_atom": 4.22, "band_gap_eV": 0.0, "states_at_fermi_level_per_eV_per_atom": 0.18, "unenhanced_sommerfeld_coefficient_mJ_per_K2_per_mol_of_atoms": 0.42, "density_g_per_cm3": 9.34, "volume_Å3_per_atom": 14.47, "magnetic_order": "antiferromagnetic", "kind_of_order_is_decided_in_this_method": true, "net_moment_μB_per_formula_unit": 0.0, "dimensions_of_bonding": 3, "is_polar": false, "nearest_neighbours_Å": {"Mn–Pd": 2.67, "Pd–Cu": 2.68}, "neighbours": {"Mn1": "8 Pd at 2.70 Å and 4 Mn at 2.83 Å [cuboctahedron]", "Mn2": "8 Pd (2 at 2.67, 4 at 2.69 and 2 at 2.72 Å), 2 Cu at 2.82 Å and 2 Mn at 2.86 Å [cuboctahedron]", "Mn3": "8 Pd at 2.70 Å and 4 Mn (2 at 2.83 and 2 at 2.86 Å) [cuboctahedron]", "Pd1": "6 Mn (2 at 2.67 and 4 at 2.70 Å), 2 Cu at 2.68 Å and 4 Pd at 2.83 Å [cuboctahedron]", "Pd2": "1 Cu at 2.69 Å, 7 Mn (2 at 2.69, 4 at 2.70 and 1 at 2.72 Å) and 4 Pd (2 at 2.83 and 2 at 2.85 Å) [cuboctahedron]", "Cu": "8 Pd (4 at 2.68 and 4 at 2.69 Å) and 4 Mn at 2.82 Å [cuboctahedron]"}, "lowest_mixture_of_other_formulas": [{"formula": "MnPd", "space_group": "P4/mmm", "share_of_atoms": 0.667, "formation_energy_eV_per_atom": -0.544, "structure_is_from": "the Materials Project"}, {"formula": "MnPd2Cu", "space_group": "P4/mmm", "share_of_atoms": 0.333, "formation_energy_eV_per_atom": -0.364, "structure_is_from": "OQMD"}], "energy_above_that_mixture_meV_per_atom": -12}, "structure": {"cell": {"a": 4.012, "b": 7.187, "c": 12.049}, "sites": [["Mn", "2a", 0, 0, 0], ["Mn", "4i", 0, 0, 0.3349], ["Mn", "4j", 0.5, 0, 0.1659], ["Pd", "4h", 0, 0.2483, 0.5], ["Pd", "8l", 0, 0.2512, 0.1662], ["Cu", "2d", 0.5, 0, 0.5]], "relaxed_in": "r²SCAN", "before_relaxation": {"source": "a calculated one from the Alexandria database", "space_group": "Immm", "cell": {"a": 4.205, "b": 6.766, "c": 12.631}, "sites": [["Mn", "2a", 0, 0, 0], ["Mn", "4i", 0, 0, 0.3389], ["Mn", "4j", 0.5, 0, 0.1687], ["Pd", "4h", 0, 0.255, 0.5], ["Pd", "8l", 0, 0.248, 0.1668], ["Cu", "2d", 0.5, 0, 0.5]]}}, "run_times": {"relaxation_and_ground_state": ["The learned potential PET-OMat, first guess at the structure, which DFT may not use (12 atoms): 8 s on 4 vCPUs (AMD EPYC).", "r²SCAN single point, 17 runs (12 atoms, spin-polarised): from 24 s (48 k-points) to 65 s (240 k-points, light settings) on 4 vCPUs (Intel Xeon), summing to 12 min.", "r²SCAN single point, 22 runs (spin-polarised): from 12 s (24 atoms, 120 k-points, light settings) to 93 s (24 atoms, 180 k-points, light settings) on 16 vCPUs, summing to 15 min.", "r²SCAN relaxation, 5 runs (spin-polarised): from 20 s (12 atoms, 243 k-points, 6 steps) to 1.9 min (24 atoms, 112 k-points, 7 steps) on 16 vCPUs, summing to 4.2 min.", "r²SCAN single point with band energies (24 atoms, 240 k-points, bands at 120 k-points, spin-polarised): 2.6 min on 16 vCPUs (Intel Xeon).", "Together these used 6.5 vCPU-hours."]}}